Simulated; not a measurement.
{"material": "amorphous SiO₂/largely crystalline HfO₂ with an oxide layer of 75% V and 25% Ge", "family": "dipole layers between amorphous silica and largely crystalline hafnia", "design": {"dopant": "Ge", "codopant": "V", "share": 75}, "added_cations_1e14_per_cm2": {"Ge": 1.81, "V": 5.44}, "method": "Learned potentials made this structure. NEP89 quenched the two films, and PET-MAD relaxed them, and then, with every mass set to 25 u, melted the middle of the stack at 5000 K, held it at 3200 K for 4.5 ps, cooled it to 1400 K in 9 ps and then to 100 K, and relaxed it. r²SCAN at 500 eV (PAW, Γ point, dipole correction) then relaxed it for up to 12 steps, towards 0.12 eV/Å. Atoms tagged 0 stayed where the potentials put them, and those tagged 2 moved as one body. The undoped stacks' and crystalline oxides' values were calculated beforehand in the DFT code, with the same PAW files. A threshold shift is the vacuum step of a blank, which is the same stack with a layer of HfO₂, less this stack's.", "check_against_measurements": "This method missed its check: for six elements, differences between mean shifts were 0.32 V off, where 0.25 was allowed and predicting no change gives 0.44. That supports a large change's direction, and not its size. The other quantities are unchecked. No measured shift was compared for Ge. No measured shift was compared for V.", "limits": "There is no silicon channel, gate metal or fixed charge, and the layer was put at the interface by hand. The potentials have no explicit long-range electrostatics. PET-MAD's energies favour large dipoles more than r²SCAN's do, so it probably exaggerates differences between layers. The slab's free faces can set its gap. The melt's height is fixed by an assumed volume for each oxide, which the added thickness mostly repeats.", "note": "This is one small glass. Its step scatters from glass to glass by 0.6 to 1.2 V, depending on the layer, so only the mean of many is a prediction. A state's shares are as the DFT code divides it among the atoms, and another division would give other shares.", "zero_of_the_shifts": "The blank only adds HfO₂ to HfO₂, which should shift nothing, yet its vacuum step lies 0.26 ± 0.05 V from that of the stack with no layer, for an unknown cause. So the zero of these shifts is unsure by about that much, and those from the blank were mostly more negative than the measured ones.", "threshold_shift_of_all_cells_V": {"mean": -0.283, "standard_error": 0.065, "cells": 126, "mean_from_the_stack_with_no_layer": -0.012}, "r2SCAN": {"vacuum_step_hafnia_less_silica_eV": -0.902, "slab_gap_eV": 1.814, "highest_filled_state_shares": {"O": 0.94, "Si": 0.0, "Hf": 0.05, "Ge": 0.0, "V": 0.01}, "lowest_empty_state_shares": {"O": 0.24, "Si": 0.0, "Hf": 0.03, "Ge": 0.0, "V": 0.73}, "threshold_shift_V": -0.775, "largest_force_left_eV_per_angstrom": 0.076, "dopants": {"Ge": {"effective_coordination_number": 3.99, "oxygen_bond_angstrom": 1.741, "share_of_its_oxygens_on_Si": 0.62, "share_of_its_oxygens_on_Hf": 0.12}, "V": {"effective_coordination_number": 4.11, "oxygen_bond_angstrom": 1.743, "share_of_its_oxygens_on_Si": 0.17, "share_of_its_oxygens_on_Hf": 0.58}}, "Si_O_Si_bridges": 43, "oxygens_on_one_Si": 10, "O_O_bonds": 0}, "structure_from_the_learned_potentials": {"cell_angstrom": [10.5, 10.5, 30.0], "elements": "O O O O Si O O Si Si Si O O Si O O O O Si Si O O O O O Si Si O Si O O O O O Si Si Si O Si Si Si Si O O O O O O Si O O O O O O O O O O Si Si Si O O Si O O Si O O O Si O O O Hf O O Hf O O O Hf O O Hf O Hf Hf O O O O Hf Hf Hf O O O Hf Hf O O O O O O O Hf Hf Hf Hf O O Hf Hf O O O O Hf O O Hf Hf O Hf O Hf O O O Hf O O O O O O Hf O O O O O O O Ge V O O O O O V V O O V O O O Ge O O V O O O O V O", "tags": "010010111110011101101110100110101000000001110010011010100001000001101110212112121222212221121112211222222211111112221111121121121212121222221211111111111111111111111111111", "positions_angstrom": [[6.782, 2.084, 7.615], [0.469, 5.994, 10.816], [2.41, 1.189, 8.412], [6.141, 0.869, 5.376], [2.823, 8.133, 12.953], [6.708, 7.78, 6.644], [7.634, 5.675, 14.884], [10.392, 2.108, 11.043], [9.974, 5.086, 9.881], [5.778, 8.156, 11.712], [1.651, 4.257, 13.389], [4.824, 8.987, 5.496], [7.979, 6.825, 7.062], [6.622, 4.239, 11.995], [4.88, 5.72, 10.33], [0.564, 2.691, 15.259], [10.348, 5.186, 8.297], [2.335, 0.502, 9.855], [8.223, 7.368, 9.97], [9.706, 1.882, 8.018], [1.288, 1.378, 10.7], [9.416, 8.098, 10.844], [8.484, 5.745, 10.175], [5.014, 4.557, 7.812], [4.688, 2.025, 10.561], [10.426, 5.354, 6.682], [1.465, 5.712, 6.23], [1.087, 2.774, 13.742], [2.058, 9.433, 9.507], [2.702, 5.34, 8.508], [10.107, 3.552, 10.367], [10.083, 3.88, 6.125], [7.703, 9.873, 19.471], [9.359, 0.531, 8.852], [7.016, 2.098, 6.002], [4.957, 0.007, 6.104], [5.346, 5.989, 5.554], [6.513, 0.741, 8.472], [1.21, 9.049, 8.136], [5.143, 7.518, 6.164], [9.977, 2.309, 6.471], [6.718, 7.94, 10.342], [1.424, 8.091, 12.094], [2.764, 9.472, 13.922], [9.336, 6.486, 6.186], [7.905, 10.429, 8.491], [3.72, 0.723, 10.613], [2.366, 6.455, 7.381], [0.948, 1.643, 6.136], [6.097, 6.75, 12.463], [6.025, 1.369, 9.885], [7.331, 5.355, 7.251], [9.773, 6.9, 13.104], [8.602, 1.874, 5.662], [4.063, 3.359, 9.843], [1.222, 7.476, 7.926], [6.362, 3.542, 5.602], [3.753, 7.246, 7.027], [2.174, 0.802, 6.816], [5.452, 5.386, 11.862], [5.979, 4.816, 6.532], [10.334, 9.829, 8.411], [5.356, 10.391, 7.701], [4.13, 4.898, 9.129], [1.809, 9.721, 6.788], [4.124, 8.26, 11.91], [6.24, 2.954, 12.929], [3.577, 0.885, 5.996], [9.333, 1.029, 10.411], [4.249, 4.858, 12.775], [0.057, 7.285, 11.725], [8.545, 7.534, 8.382], [7.621, 5.544, 22.798], [2.397, 1.589, 21.062], [2.369, 6.663, 23.095], [6.278, 10.169, 17.148], [2.492, 6.828, 20.774], [9.371, 1.411, 23.096], [9.329, 7.227, 20.954], [7.619, 8.07, 22.606], [3.517, 4.292, 15.54], [4.119, 4.079, 24.195], [4.111, 2.823, 22.612], [5.869, 8.036, 24.558], [2.369, 1.414, 23.096], [5.685, 4.085, 20.485], [5.871, 6.662, 23.09], [4.118, 9.328, 24.193], [2.372, 5.229, 24.624], [4.978, 2.309, 12.134], [10.391, 9.938, 19.792], [0.616, 8.069, 22.608], [7.459, 8.212, 20.548], [3.334, 3.239, 17.325], [3.915, 2.911, 20.359], [5.872, 5.228, 24.618], [0.617, 2.82, 22.614], [7.987, 4.721, 19.829], [5.869, 0.442, 19.229], [5.87, 1.412, 23.094], [9.37, 2.784, 24.566], [2.367, 8.036, 24.564], [5.869, 10.476, 24.621], [2.37, 10.478, 24.622], [4.119, 0.297, 22.802], [7.619, 2.82, 22.61], [1.585, 4.569, 17.435], [0.772, 8.36, 20.51], [7.45, 2.948, 20.534], [0.816, 2.689, 20.381], [4.093, 8.335, 20.408], [9.335, 5.377, 17.686], [4.356, 9.65, 18.648], [0.619, 9.325, 24.193], [7.62, 9.324, 24.191], [9.37, 10.474, 24.623], [2.32, 4.151, 20.881], [10.237, 2.353, 18.317], [5.89, 6.834, 20.91], [10.377, 3.732, 16.796], [0.05, 4.643, 19.932], [7.62, 0.295, 22.804], [1.95, 5.4, 19.366], [6.007, 5.561, 19.158], [9.369, 8.033, 24.561], [9.199, 0.664, 18.857], [6.247, 4.726, 17.208], [7.621, 4.078, 24.191], [7.45, 1.826, 18.891], [9.369, 5.227, 24.62], [6.655, 7.877, 16.673], [0.62, 4.076, 24.197], [2.457, 9.352, 20.567], [5.868, 2.787, 24.562], [4.658, 2.077, 18.547], [0.62, 0.293, 22.803], [0.622, 5.542, 22.804], [2.368, 2.787, 24.568], [9.372, 6.661, 23.091], [4.111, 8.072, 22.608], [9.358, 1.863, 20.84], [4.119, 5.546, 22.803], [7.536, 9.942, 14.718], [5.721, 9.441, 20.769], [4.01, 8.487, 16.207], [4.775, 7.222, 18.632], [3.069, 5.073, 14.054], [5.069, 8.556, 17.37], [9.032, 7.877, 15.689], [10.448, 2.333, 12.658], [0.488, 6.942, 19.023], [2.238, 2.643, 18.874], [6.388, 9.533, 12.277], [7.019, 4.297, 15.74], [7.634, 9.321, 16.332], [8.915, 10.129, 17.099], [6.066, 3.436, 14.492], [3.269, 0.579, 14.547], [3.902, 4.671, 18.771], [7.73, 6.939, 18.985], [3.082, 1.209, 16.07], [6.526, 0.198, 13.53], [5.782, 1.621, 20.947], [7.284, 1.687, 13.022], [9.219, 6.527, 14.741], [4.983, 0.595, 14.273], [8.343, 3.379, 16.108], [10.28, 5.429, 15.359], [2.36, 1.698, 13.583], [9.338, 5.923, 19.23], [2.856, 6.827, 13.933]]}, "structure_after_r2SCAN": {"cell_angstrom": [10.5, 10.5, 30.0], "elements": "O O O O Si O O Si Si Si O O Si O O O O Si Si O O O O O Si Si O Si O O O O O Si Si Si O Si Si Si Si O O O O O O Si O O O O O O O O O O Si Si Si O O Si O O Si O O O Si O O O Hf O O Hf O O O Hf O O Hf O Hf Hf O O O O Hf Hf Hf O O O Hf Hf O O O O O O O Hf Hf Hf Hf O O Hf Hf O O O O Hf O O Hf Hf O Hf O Hf O O O Hf O O O O O O Hf O O O O O O O Ge V O O O O O V V O O V O O O Ge O O V O O O O V O", "tags": "010010111110011101101110100110101000000001110010011010100001000001101110212112121222212221121112211222222211111112221111121121121212121222221211111111111111111111111111111", "positions_angstrom": [[6.782, 2.084, 7.615], [0.514, 6.011, 10.739], [2.41, 1.189, 8.412], [6.141, 0.869, 5.376], [2.842, 8.088, 12.821], [6.708, 7.78, 6.644], [7.748, 5.555, 14.693], [10.374, 2.093, 11.024], [9.986, 5.079, 9.875], [5.778, 8.117, 11.61], [1.724, 4.164, 13.195], [4.824, 8.987, 5.496], [7.979, 6.825, 7.062], [6.679, 4.213, 11.866], [4.939, 5.732, 10.264], [0.755, 2.587, 15.15], [10.348, 5.186, 8.297], [2.327, 0.491, 9.846], [8.236, 7.355, 9.954], [9.706, 1.882, 8.018], [1.261, 1.366, 10.654], [9.427, 8.119, 10.789], [8.506, 5.742, 10.185], [5.014, 4.557, 7.812], [4.666, 2.021, 10.529], [10.426, 5.354, 6.682], [1.465, 5.712, 6.23], [1.187, 2.692, 13.613], [2.07, 9.423, 9.493], [2.702, 5.34, 8.508], [10.108, 3.55, 10.372], [10.083, 3.88, 6.125], [7.712, 9.703, 19.111], [9.359, 0.531, 8.852], [7.016, 2.098, 6.002], [4.957, 0.007, 6.104], [5.346, 5.989, 5.554], [6.513, 0.741, 8.472], [1.21, 9.049, 8.136], [5.143, 7.518, 6.164], [9.977, 2.309, 6.471], [6.715, 7.89, 10.254], [1.435, 8.135, 11.987], [2.845, 9.425, 13.789], [9.336, 6.486, 6.186], [7.905, 10.429, 8.491], [3.705, 0.718, 10.61], [2.366, 6.455, 7.381], [0.948, 1.643, 6.136], [6.146, 6.743, 12.404], [6.01, 1.371, 9.87], [7.331, 5.355, 7.251], [9.816, 6.87, 12.987], [8.602, 1.874, 5.662], [4.044, 3.362, 9.832], [1.222, 7.476, 7.926], [6.362, 3.542, 5.602], [3.753, 7.246, 7.027], [2.174, 0.802, 6.816], [5.527, 5.378, 11.779], [5.979, 4.816, 6.532], [10.334, 9.829, 8.411], [5.356, 10.391, 7.701], [4.13, 4.898, 9.129], [1.809, 9.721, 6.788], [4.131, 8.182, 11.778], [6.305, 2.917, 12.781], [3.577, 0.885, 5.996], [9.305, 1.025, 10.406], [4.309, 4.834, 12.644], [0.09, 7.306, 11.63], [8.545, 7.534, 8.382], [7.653, 5.37, 22.47], [2.434, 1.419, 20.722], [2.401, 6.489, 22.767], [6.367, 10.04, 16.797], [2.546, 6.674, 20.467], [9.403, 1.237, 22.768], [9.355, 7.023, 20.62], [7.651, 7.896, 22.278], [3.607, 4.225, 15.319], [4.151, 3.905, 23.867], [4.143, 2.649, 22.284], [5.901, 7.862, 24.23], [2.401, 1.24, 22.768], [5.731, 3.924, 20.221], [5.903, 6.488, 22.762], [4.15, 9.154, 23.865], [2.404, 5.055, 24.297], [4.984, 2.301, 12.09], [10.338, 9.735, 19.573], [0.648, 7.895, 22.281], [7.494, 8.074, 20.23], [3.397, 3.139, 17.058], [3.955, 2.763, 20.079], [5.904, 5.054, 24.29], [0.649, 2.646, 22.286], [8.028, 4.564, 19.529], [5.895, 0.295, 18.899], [5.902, 1.238, 22.767], [9.402, 2.61, 24.238], [2.399, 7.862, 24.236], [5.901, 10.302, 24.293], [2.402, 10.304, 24.294], [4.151, 0.123, 22.474], [7.651, 2.646, 22.282], [1.659, 4.488, 17.146], [0.82, 8.194, 20.197], [7.48, 2.789, 20.223], [0.851, 2.537, 20.086], [4.136, 8.175, 20.056], [9.342, 5.277, 17.383], [4.436, 9.487, 18.28], [0.651, 9.151, 23.865], [7.652, 9.15, 23.863], [9.402, 10.3, 24.295], [2.354, 3.998, 20.614], [10.304, 2.173, 18.062], [5.927, 6.688, 20.596], [10.446, 3.618, 16.623], [0.085, 4.473, 19.592], [7.652, 0.121, 22.476], [1.999, 5.237, 19.086], [6.039, 5.406, 18.904], [9.401, 7.859, 24.233], [9.229, 0.511, 18.592], [6.34, 4.564, 16.986], [7.653, 3.904, 23.863], [7.489, 1.672, 18.574], [9.4, 5.053, 24.292], [6.757, 7.753, 16.35], [0.652, 3.902, 23.87], [2.493, 9.189, 20.15], [5.9, 2.613, 24.235], [4.69, 1.933, 18.254], [0.652, 0.119, 22.475], [0.654, 5.368, 22.476], [2.4, 2.613, 24.24], [9.403, 6.487, 22.763], [4.143, 7.898, 22.28], [9.377, 1.696, 20.533], [4.15, 5.372, 22.475], [7.7, 9.828, 14.416], [5.752, 9.284, 20.447], [4.133, 8.27, 15.855], [4.842, 7.058, 18.293], [3.098, 5.027, 13.878], [5.179, 8.37, 17.028], [9.164, 7.761, 15.562], [10.455, 2.275, 12.634], [0.526, 6.774, 18.72], [2.267, 2.589, 18.582], [6.351, 9.536, 12.09], [7.147, 4.169, 15.544], [7.754, 9.217, 16.05], [9.027, 10.05, 16.793], [6.134, 3.354, 14.347], [3.375, 0.52, 14.349], [3.974, 4.542, 18.508], [7.757, 6.795, 18.678], [3.139, 1.097, 15.868], [6.626, 0.168, 13.346], [5.823, 1.452, 20.623], [7.356, 1.658, 12.81], [9.328, 6.416, 14.605], [5.107, 0.541, 14.153], [8.452, 3.206, 15.867], [10.419, 5.307, 15.135], [2.457, 1.63, 13.384], [9.366, 5.794, 18.949], [2.816, 6.764, 13.763]]}, "run_times": ["melt and quench of 2 cells with the learned potential PET-MAD, 64 runs (171 atoms): 2,425 to 5,981 s each on 4 vCPUs (AMD EPYC, Intel Xeon).", "r²SCAN relaxation, 128 runs (171 atoms): 120 to 1,253 s each on 16 vCPUs (AMD EPYC, Intel Xeon).", "HSE06 single point, 4 runs (171 atoms): 640 to 1,909 s each on 16 vCPUs (AMD EPYC, Intel Xeon)."]}